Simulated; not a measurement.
{"formula": "AgInO(SO4)", "space_group": "C2/c", "property": "orbital make-up of the electronic states", "method": {"name": "r²SCAN, with Löwdin's projections of the states", "program": "our DFT code", "known_error": "In our tests on 61 crystals, our DFT code and VASP agreed within 0.05 eV on a centre and 1 point on a share nine times in ten, but another choice of orbitals often changes a share by 10 to 60% of itself, and typically moves a centre by 0.1 eV, or by 0.3 for an early metal's d and 0.7 for a metal's p."}, "notes": ["Our DFT code projects the states on free atoms' orbitals, made orthogonal by Löwdin's method, and our own script averages over energy, so counts and shares are approximate.", "A shell's centre is the mean energy of the middle 80% of its filled states, over all its element's atoms, and its marks are the means around their 10% and 90% points. Its count includes its share of the bonds, so a formally empty shell has one too.", "What a shell has below the lowest energy that is counted, as in the 2s bands of N, O and F, is left out, so its count can be short.", "Energies are from the valence-band top, and states are counted down to −12 eV, or −17 for In 5s. A shell may have gaps between its marks, so its centre is a mean and needn't be a level. Weight in a distant band can pull a mark far out, and the centre too.", "The shares of the highest filled and the lowest empty state are means over any states that are degenerate with them. Those within 0.3 eV can differ, since a flatter band nearby can outweigh that state.", "These states are calculated without spin–orbit coupling, which would split In 5p.", "The remaining notes are on the crystal's structure and ground state.", "r²SCAN puts Cu's and Ag's filled d levels too high, so such a compound's gap is typically 0.8 to 1.5 eV too narrow, and can close."], "caution": "Some of these results are doubtful; see the notes after them.", "values": {"filled_shells": {"Ag 4d": {"electrons_per_atom": 9.9, "centre_eV": -1.3, "lower_mark_eV": -2.9, "upper_mark_eV": -0.3}, "In 5s": {"electrons_per_atom": 0.6, "centre_eV": -5.94, "lower_mark_eV": -10.6, "upper_mark_eV": -2.3}, "In 5p": {"electrons_per_atom": 0.7, "centre_eV": -5.37, "lower_mark_eV": -9.7, "upper_mark_eV": -1.5}, "S 3p": {"electrons_per_atom": 1.2, "centre_eV": -7.6, "lower_mark_eV": -8.3, "upper_mark_eV": -4.8}, "O 2p": {"electrons_per_atom": 4.9, "centre_eV": -3.91, "lower_mark_eV": -8.0, "upper_mark_eV": -1.2}}, "shares_within_0.3_eV_of_the_valence_band_top_percent": {"Ag 4d": 58, "O 2p": 33, "In 5p": 1, "In 5s": 1, "the rest": 7}, "shares_within_0.3_eV_of_the_conduction_band_bottom_percent": {"In 5s": 31, "O 2p": 6, "Ag 4d": 2, "In 5p": 1, "the rest": 60}, "shares_of_the_highest_filled_state_percent": {"Ag 4d": 55, "O 2p": 36, "In 5s": 2, "the rest": 7}, "shares_of_the_lowest_empty_state_percent": {"In 5s": 32, "O 2p": 3, "Ag 4d": 2, "the rest": 63}}, "structure": {"cell": {"a": 7.246, "b": 8.998, "c": 7.271, "beta": 115.96}, "sites": [["Ag", "4e", 0, 0.3325, 0.25], ["In", "4a", 0, 0, 0], ["S", "4e", 0, 0.6738, 0.25], ["O", "4e", 0, 0.0885, 0.25], ["O", "8f", 0.0889, 0.2319, 0.6417], ["O", "8f", 0.1609, 0.4242, 0.8997]], "relaxed_in": "r²SCAN", "starting_structure": "a calculated one from the Alexandria database"}, "ground_state": {"method": "r²SCAN", "program": "our DFT code", "energy_above_hull_meV_per_atom": 58, "magnetic_order": "none"}, "notes_on_the_results": {"notes": ["The rest of the states lies in shells that aren't named, such as most elements' outer s, or in no orbital, as between the atoms. At the conduction-band bottom it is so large that the named shells are a poor description. Most metals' empty p shells aren't projected on, so their neighbours' counts and shares take in part of that weight."]}, "run_times": {"this_property": ["Our DFT code, r²SCAN single point with density of states (16 atoms, 100 k-points, 1,089-point k-mesh for the density of states): 25 s on 16 vCPUs (AMD EPYC)."]}}